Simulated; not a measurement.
{"material": "amorphous Be₀.₅Hf₀.₅O₀.₉₁N₀.₃₉ on monolayer MoS₂", "family": "amorphous insulators on monolayer channels", "design": {"channel": "MoS2", "host": "Hf", "guest": "Be", "share": 0.5, "nitrogen": 0.3}, "what": "one periodic stack of amorphous Be₀.₅Hf₀.₅O₀.₉₁N₀.₃₉ and monolayer MoS₂, with two interfaces", "formula": "Be29Hf29Mo12H8N24O55S24", "method": "A stack is periodic, with one perfect trigonal prismatic sheet of 12 formula units between the two faces of a film of the insulator. The film was melted and quenched alone by the learned potential PET-MAD, with every mass set to 25 u, and four hydrogens on each face, which extra anions balance (two H₂O in an oxide). Restraints kept it within 21 Å, the anions apart, and each hydrogen on an anion near its face. That potential, with D3's dispersion, laid the sheet on the film and set the stack's height. Then r²SCAN+rVV10 relaxed its atoms for up to about eight steps at Γ, and r²SCAN at one other k-point lined up the sheet and the film's middle by the potentials at their atoms. The insulator's edges are medians over 6 cells of the glass alone, which PET-MAD quenched and r²SCAN relaxed. They are from PBE0 with 1/ε∞ of exact exchange, in one snapshot of PET-MAD's zero-point and 300 K vibrations. The sheet is cut from the 2H crystal, as r²SCAN+rVV10 relaxes that. Its edges are the free sheet's in HSE06, each moved as spin–orbit coupling moves r²SCAN's. The code is our DFT code, but for the crystal, the spin–orbit shifts and the glass's ε∞, which are VASP's.", "check_against_measurements": {"summary": "This method failed its check, against 20 barriers for holes by photoemission on MoS₂ and WS₂ of one or more layers. A change of insulator was 1.31 eV off (root mean square), where 0.5 was allowed and predicting no change gives 1.28. The values were 1.0 eV off, and the worst, one each of TiO₂ and ZnO, 2.5 eV. Three changes of channel on silica were 0.95 eV off, against 0.57. Six conduction edges by internal photoemission were from 0.4 eV too low to 1.4 eV too high. These figures are from before hydrogen was tethered to the anions in the melt. The channel's gap, which the barrier for electrons subtracts, is unchecked, as are the density, the permittivity and the bonds.", "properties": {}}, "caveats": ["The barriers rest on the dipoles of the film's faces, which the potential and the assumed amount of hydrogen set, and the standard errors leave that out. The potential feels no long-range field, and nothing keeps a film unpolarised. So a stack's barriers are for the film's middle, between faces whose own can differ by 2 eV. An insulator that is grown on a sheet may meet it quite differently, and its screening of the sheet's gap isn't included.", "A stack has a gap if r²SCAN gives it over 0.3 eV at its one k-point. The others are averaged in, and the mean is unsound if they are the majority.", "By our own rule, a cell is partly crystallised if its cations' strongest Bragg peak is over half a perfect crystal's. Glassy ones have 0.15 to 0.4 of it, and some lie between.", "The hybrid's gaps of these glasses can miss those of real films by about 2 eV either way. Silica's is 9.9 eV against a measured 8.9 (Afanas'ev and Stesmans, 2000).", "The quick quench leaves defects in some films, such as molecules of water, or silicon with under four anions."], "against_photoemission": "This very pair wasn't compared. In the check's Hf₀.₆₄Al₀.₃₆O₁.₈₂ on multilayer MoS₂, the barrier for holes is 0.34 eV below one group's measured value. In the check's HfO₂ on multilayer MoS₂, the barrier for holes is 0.19 eV above the median of 2 series of measurements (whose values span 0.2 eV). Nitrogen moves the valence edge, and this design may miss by another amount.", "this_stack": {"electron_barrier_ev": 2.517, "hole_barrier_ev": 0.181, "r2scan_gap_at_one_k_point_ev": 1.251}, "mean_of_all_stacks": {"electron_barrier_ev": 2.311, "hole_barrier_ev": 0.383, "percent_with_a_gap": 100.0}, "partly_crystallised": false, "strongest_bragg_peak_of_the_cations": 0.169, "closest_pair_across_without_hydrogen": {"atoms": "S–Be", "angstrom": 2.25}, "hydrogens_on_no_anion": 0, "oxygens_with_two_or_more_hydrogens": 0, "quench_ps": 14.4, "structure_from_learned_potential": {"lattice_angstrom": [[11.0, 0.0, 0.0], [-5.5, 9.526, 0.0], [0.0, 0.0, 24.261]], "sites_fractional": [["Mo", 0.187, 0.6731, 0.0607], ["S", 0.8532, 0.3407, 0.9965], ["S", 0.8538, 0.3406, 0.1248], ["Mo", 0.3545, 0.007, 0.0608], ["S", 0.0206, 0.6725, 0.9963], ["S", 0.0206, 0.6738, 0.1249], ["Mo", 0.1884, 0.1738, 0.0611], ["S", 0.8539, 0.8397, 0.9965], ["S", 0.8541, 0.84, 0.121], ["Mo", 0.3538, 0.5088, 0.061], ["S", 0.0223, 0.1754, 0.9963], ["S", 0.0207, 0.175, 0.1238], ["Mo", 0.5204, 0.8401, 0.0605], ["S", 0.1874, 0.5078, 0.9965], ["S", 0.1867, 0.5074, 0.1248], ["Mo", 0.5218, 0.3408, 0.0614], ["S", 0.1888, 0.0073, 0.9965], ["S", 0.189, 0.0074, 0.125], ["Mo", 0.6835, 0.6705, 0.0603], ["S", 0.3559, 0.3425, 0.9983], ["S", 0.3542, 0.3418, 0.1253], ["Mo", 0.8537, 0.0093, 0.0597], ["S", 0.5194, 0.6737, 0.9962], ["S", 0.5199, 0.6745, 0.1249], ["Mo", 0.6871, 0.1737, 0.0607], ["S", 0.3536, 0.84, 0.9967], ["S", 0.354, 0.8401, 0.1247], ["Mo", 0.8532, 0.5068, 0.0608], ["S", 0.5206, 0.1742, 0.9969], ["S", 0.521, 0.173, 0.1251], ["Mo", 0.0239, 0.8404, 0.0602], ["S", 0.6867, 0.5059, 0.9967], ["S", 0.6874, 0.5077, 0.1251], ["Mo", 0.0207, 0.3418, 0.0604], ["S", 0.6863, 0.0076, 0.996], ["S", 0.6876, 0.0074, 0.1246], ["Be", 0.3538, 0.602, 0.503], ["O", 0.1666, 0.2891, 0.58], ["Be", 0.9928, 0.3903, 0.3655], ["Hf", 0.458, 0.5247, 0.7367], ["O", 0.961, 0.4388, 0.4219], ["O", 0.8487, 0.6133, 0.6776], ["Hf", 0.9505, 0.9788, 0.7484], ["O", 0.0364, 0.4153, 0.5291], ["Be", 0.4353, 0.1493, 0.4025], ["N", 0.1959, 0.9382, 0.5042], ["Hf", 0.2409, 0.6629, 0.723], ["Hf", 0.8041, 0.1428, 0.3089], ["O", 0.1627, 0.4913, 0.2651], ["Be", 0.8633, 0.8577, 0.2107], ["N", 0.9912, 0.9572, 0.5723], ["N", 0.2453, 0.4955, 0.7742], ["O", 0.4243, 0.2328, 0.2513], ["Hf", 0.8174, 0.298, 0.5612], ["O", 0.3682, 0.8609, 0.7573], ["Hf", 0.1284, 0.3197, 0.7268], ["Be", 0.0779, 0.5164, 0.4725], ["O", 0.3121, 0.2519, 0.4777], ["N", 0.6577, 0.8137, 0.5626], ["Be", 0.198, 0.8173, 0.6385], ["O", 0.648, 0.4713, 0.4711], ["O", 0.4974, 0.1397, 0.4595], ["Be", 0.778, 0.7399, 0.7815], ["N", 0.4815, 0.1367, 0.8349], ["Hf", 0.2707, 0.8246, 0.3193], ["Be", 0.987, 0.7017, 0.7208], ["O", 0.0251, 0.2734, 0.3703], ["N", 0.6624, 0.5926, 0.7579], ["Hf", 0.6081, 0.7796, 0.291], ["Be", 0.3193, 0.5854, 0.2803], ["O", 0.9203, 0.4006, 0.3122], ["O", 0.1079, 0.0577, 0.6794], ["Be", 0.5573, 0.0511, 0.2583], ["O", 0.3034, 0.9766, 0.388], ["O", 0.0434, 0.1743, 0.4917], ["Hf", 0.6175, 0.0461, 0.4406], ["N", 0.3623, 0.2162, 0.5914], ["N", 0.0697, 0.6886, 0.2827], ["Be", 0.0475, 0.2723, 0.542], ["N", 0.9151, 0.4503, 0.6213], ["Be", 0.3025, 0.9243, 0.5467], ["O", 0.1981, 0.9987, 0.3004], ["N", 0.5248, 0.3074, 0.3723], ["O", 0.2547, 0.1912, 0.8862], ["Hf", 0.995, 0.7842, 0.5296], ["Hf", 0.8232, 0.8629, 0.3953], ["O", 0.6675, 0.2081, 0.2663], ["O", 0.6314, 0.0104, 0.7375], ["Hf", 0.258, 0.8105, 0.453], ["Be", 0.9881, 0.9908, 0.6371], ["Be", 0.3335, 0.0754, 0.2664], ["O", 0.6443, 0.4877, 0.2888], ["O", 0.9937, 0.9849, 0.2241], ["Be", 0.0465, 0.5269, 0.2801], ["O", 0.6134, 0.2474, 0.5654], ["O", 0.1133, 0.7062, 0.3827], ["N", 0.3073, 0.3303, 0.6945], ["O", 0.9666, 0.2175, 0.2493], ["O", 0.1554, 0.8129, 0.7013], ["O", 0.2881, 0.7303, 0.6409], ["N", 0.2458, 0.5935, 0.4542], ["N", 0.9463, 0.7913, 0.7677], ["O", 0.1375, 0.1, 0.386], ["Be", 0.8923, 0.595, 0.6163], ["N", 0.3868, 0.1106, 0.7108], ["Hf", 0.4726, 0.8051, 0.5865], ["O", 0.3977, 0.9789, 0.2635], ["Hf", 0.4762, 0.1287, 0.6293], ["Hf", 0.3012, 0.1795, 0.8125], ["Be", 0.1277, 0.3367, 0.2636], ["O", 0.6706, 0.2279, 0.6742], ["O", 0.0253, 0.5745, 0.7406], ["Hf", 0.7008, 0.3578, 0.323], ["N", 0.8402, 0.9849, 0.3306], ["N", 0.2145, 0.2678, 0.2841], ["O", 0.3336, 0.5775, 0.5683], ["O", 0.6367, 0.9732, 0.2697], ["O", 0.4547, 0.8604, 0.4142], ["O", 0.5521, 0.5435, 0.6611], ["O", 0.1709, 0.4807, 0.6686], ["Be", 0.7139, 0.6031, 0.3358], ["N", 0.8546, 0.1458, 0.5834], ["Hf", 0.415, 0.6475, 0.4003], ["Hf", 0.66, 0.6463, 0.5231], ["O", 0.8515, 0.9583, 0.6738], ["O", 0.2995, 0.9555, 0.6081], ["Be", 0.2692, 0.1635, 0.6846], ["N", 0.6436, 0.6982, 0.364], ["Be", 0.9607, 0.5878, 0.4164], ["Be", 0.8249, 0.2917, 0.428], ["Hf", 0.5651, 0.149, 0.7531], ["Be", 0.5067, 0.8598, 0.7424], ["N", 0.7243, 0.7457, 0.2366], ["N", 0.7215, 0.1873, 0.3789], ["Hf", 0.1718, 0.2701, 0.4194], ["Hf", 0.129, 0.5505, 0.5991], ["O", 0.847, 0.7979, 0.4793], ["O", 0.1113, 0.1629, 0.7821], ["O", 0.0697, 0.7107, 0.5971], ["Hf", 0.1838, 0.1178, 0.5405], ["Hf", 0.3634, 0.4047, 0.613], ["O", 0.4973, 0.6368, 0.475], ["Be", 0.0796, 0.8492, 0.7994], ["O", 0.991, 0.8484, 0.3623], ["Hf", 0.7635, 0.0813, 0.666], ["O", 0.814, 0.6268, 0.5669], ["O", 0.7737, 0.2255, 0.4832], ["Hf", 0.8638, 0.4018, 0.7042], ["O", 0.7534, 0.9683, 0.4519], ["N", 0.3878, 0.8506, 0.5236], ["O", 0.4631, 0.3676, 0.7943], ["O", 0.4454, 0.5613, 0.2699], ["O", 0.0344, 0.648, 0.4797], ["O", 0.5604, 0.9876, 0.6281], ["Be", 0.9879, 0.7062, 0.3426], ["Be", 0.6555, 0.4526, 0.4102], ["Hf", 0.5023, 0.2997, 0.511], ["Be", 0.1612, 0.9764, 0.3683], ["Be", 0.6249, 0.4412, 0.7802], ["Hf", 0.8333, 0.9803, 0.5321], ["N", 0.916, 0.2468, 0.7125], ["Be", 0.6993, 0.5938, 0.6916], ["O", 0.4603, 0.7099, 0.7214], ["Hf", 0.0559, 0.0697, 0.296], ["O", 0.7773, 0.8794, 0.7884], ["O", 0.2201, 0.9666, 0.7981], ["Be", 0.2802, 0.9386, 0.7382], ["Hf", 0.4176, 0.3844, 0.308], ["O", 0.3402, 0.4385, 0.3801], ["O", 0.7021, 0.3568, 0.7664], ["O", 0.5152, 0.4671, 0.5555], ["N", 0.8139, 0.556, 0.3744], ["N", 0.3806, 0.7213, 0.3202], ["H", 0.5103, 0.2549, 0.2325], ["H", 0.0521, 0.7229, 0.2462], ["H", 0.6753, 0.6488, 0.2195], ["H", 0.9556, 0.1688, 0.2146], ["H", 0.2361, 0.494, 0.8159], ["H", 0.2833, 0.2367, 0.9216], ["H", 0.4335, 0.0401, 0.8528], ["H", 0.5486, 0.2062, 0.8633]]}, "structure_after_r2scan": {"lattice_angstrom": [[11.0, 0.0, 0.0], [-5.5, 9.526, 0.0], [0.0, 0.0, 24.261]], "sites_fractional": [["Mo", 0.2196, 0.6675, 0.06], ["S", 0.8849, 0.3342, 0.9956], ["S", 0.8867, 0.3355, 0.1245], ["Mo", 0.3857, 0.0009, 0.0608], ["S", 0.0532, 0.6678, 0.9956], ["S", 0.0532, 0.6677, 0.1245], ["Mo", 0.219, 0.1672, 0.0601], ["S", 0.8861, 0.8342, 0.9954], ["S", 0.8843, 0.8323, 0.122], ["Mo", 0.3854, 0.5018, 0.0594], ["S", 0.0531, 0.1681, 0.9952], ["S", 0.0532, 0.1694, 0.1235], ["Mo", 0.5532, 0.8345, 0.0601], ["S", 0.219, 0.5016, 0.995], ["S", 0.2193, 0.5006, 0.1242], ["Mo", 0.553, 0.3343, 0.0607], ["S", 0.2203, 0.001, 0.9958], ["S", 0.2189, 0.0012, 0.1252], ["Mo", 0.717, 0.666, 0.0593], ["S", 0.3873, 0.3349, 0.9967], ["S", 0.3852, 0.3352, 0.1245], ["Mo", 0.8863, 0.0022, 0.0596], ["S", 0.5519, 0.6683, 0.9949], ["S", 0.5509, 0.6665, 0.1239], ["Mo", 0.7195, 0.1677, 0.0605], ["S", 0.3863, 0.8351, 0.996], ["S", 0.3862, 0.8336, 0.1249], ["Mo", 0.8858, 0.5015, 0.06], ["S", 0.5524, 0.1673, 0.9964], ["S", 0.5527, 0.1674, 0.1252], ["Mo", 0.0542, 0.8347, 0.0598], ["S", 0.7184, 0.4996, 0.9955], ["S", 0.7193, 0.5016, 0.1247], ["Mo", 0.0527, 0.335, 0.0594], ["S", 0.7192, 0.0018, 0.9957], ["S", 0.7203, 0.001, 0.1249], ["Be", 0.3443, 0.5964, 0.503], ["O", 0.1561, 0.2904, 0.5803], ["Be", 0.9868, 0.393, 0.3658], ["Hf", 0.449, 0.5259, 0.7369], ["O", 0.9516, 0.4372, 0.4226], ["O", 0.8386, 0.611, 0.6787], ["Hf", 0.9371, 0.9795, 0.7486], ["O", 0.0238, 0.4144, 0.5296], ["Be", 0.4242, 0.1538, 0.4036], ["N", 0.1857, 0.9398, 0.505], ["Hf", 0.232, 0.6639, 0.7234], ["Hf", 0.8018, 0.1477, 0.3086], ["O", 0.1593, 0.4979, 0.2621], ["Be", 0.8638, 0.8635, 0.2124], ["N", 0.9807, 0.9586, 0.572], ["N", 0.2365, 0.4957, 0.774], ["O", 0.4205, 0.2345, 0.2508], ["Hf", 0.8072, 0.2986, 0.5609], ["O", 0.36, 0.8629, 0.7579], ["Hf", 0.1181, 0.3194, 0.7268], ["Be", 0.0689, 0.5133, 0.473], ["O", 0.303, 0.2534, 0.4767], ["N", 0.6481, 0.8169, 0.5621], ["Be", 0.1882, 0.817, 0.6391], ["O", 0.6406, 0.4724, 0.4722], ["O", 0.4896, 0.1422, 0.4596], ["Be", 0.7687, 0.7411, 0.7822], ["N", 0.4709, 0.1377, 0.8351], ["Hf", 0.2721, 0.8291, 0.3232], ["Be", 0.9769, 0.701, 0.7214], ["O", 0.0182, 0.275, 0.3687], ["N", 0.6527, 0.5927, 0.7591], ["Hf", 0.6034, 0.7831, 0.2903], ["Be", 0.316, 0.5891, 0.2785], ["O", 0.918, 0.4057, 0.3119], ["O", 0.0959, 0.0566, 0.6798], ["Be", 0.5538, 0.0559, 0.2602], ["O", 0.2926, 0.9825, 0.3898], ["O", 0.033, 0.1762, 0.4913], ["Hf", 0.606, 0.0465, 0.4389], ["N", 0.3521, 0.2163, 0.5903], ["N", 0.0688, 0.6951, 0.284], ["Be", 0.0346, 0.2712, 0.5426], ["N", 0.9052, 0.4493, 0.6217], ["Be", 0.2916, 0.9247, 0.5478], ["O", 0.1925, 0.005, 0.3005], ["N", 0.5177, 0.3109, 0.3723], ["O", 0.2444, 0.1919, 0.8857], ["Hf", 0.9834, 0.7846, 0.531], ["Hf", 0.8172, 0.8654, 0.3952], ["O", 0.6628, 0.214, 0.2656], ["O", 0.6221, 0.0097, 0.737], ["Hf", 0.2448, 0.8145, 0.4545], ["Be", 0.9759, 0.9899, 0.6374], ["Be", 0.3291, 0.0786, 0.268], ["O", 0.6406, 0.4923, 0.289], ["O", 0.9897, 0.9964, 0.2231], ["Be", 0.0439, 0.5328, 0.2798], ["O", 0.6038, 0.2486, 0.5658], ["O", 0.1079, 0.7056, 0.3835], ["N", 0.2966, 0.3282, 0.6949], ["O", 0.9622, 0.2223, 0.2474], ["O", 0.1458, 0.8123, 0.7021], ["O", 0.277, 0.73, 0.641], ["N", 0.2347, 0.5831, 0.4542], ["N", 0.9343, 0.7916, 0.7672], ["O", 0.1314, 0.107, 0.3852], ["Be", 0.8832, 0.595, 0.6171], ["N", 0.3754, 0.1105, 0.7118], ["Hf", 0.4615, 0.8049, 0.5864], ["O", 0.3947, 0.9832, 0.2667], ["Hf", 0.4665, 0.1293, 0.6296], ["Hf", 0.2908, 0.18, 0.8104], ["Be", 0.1229, 0.3435, 0.2612], ["O", 0.659, 0.2275, 0.6752], ["O", 0.0156, 0.5739, 0.7413], ["Hf", 0.6974, 0.3621, 0.3242], ["N", 0.836, 0.9882, 0.3299], ["N", 0.2121, 0.276, 0.2812], ["O", 0.3239, 0.5782, 0.5682], ["O", 0.6331, 0.9773, 0.2696], ["O", 0.4356, 0.8611, 0.4114], ["O", 0.5428, 0.5419, 0.6619], ["O", 0.1616, 0.4807, 0.6689], ["Be", 0.7094, 0.6047, 0.3371], ["N", 0.8468, 0.1479, 0.5833], ["Hf", 0.4051, 0.6467, 0.4009], ["Hf", 0.6509, 0.6472, 0.5235], ["O", 0.8386, 0.9562, 0.6735], ["O", 0.2894, 0.9558, 0.6089], ["Be", 0.2573, 0.1617, 0.6854], ["N", 0.6395, 0.7004, 0.363], ["Be", 0.9535, 0.5878, 0.4169], ["Be", 0.8166, 0.2898, 0.4286], ["Hf", 0.5546, 0.1467, 0.7531], ["Be", 0.4974, 0.8602, 0.7425], ["N", 0.7184, 0.7506, 0.2324], ["N", 0.7147, 0.19, 0.3783], ["Hf", 0.1659, 0.2766, 0.4201], ["Hf", 0.1178, 0.5497, 0.5996], ["O", 0.8382, 0.7995, 0.4798], ["O", 0.0998, 0.162, 0.7825], ["O", 0.0592, 0.7108, 0.598], ["Hf", 0.1733, 0.1196, 0.5401], ["Hf", 0.3524, 0.4034, 0.6132], ["O", 0.4899, 0.6391, 0.4746], ["Be", 0.0685, 0.8523, 0.7986], ["O", 0.9868, 0.8514, 0.3636], ["Hf", 0.7538, 0.0815, 0.6656], ["O", 0.8039, 0.6279, 0.5684], ["O", 0.7618, 0.22, 0.4832], ["Hf", 0.853, 0.4023, 0.7051], ["O", 0.74, 0.9658, 0.4502], ["N", 0.3756, 0.8505, 0.5235], ["O", 0.4536, 0.3672, 0.7949], ["O", 0.4426, 0.5661, 0.2677], ["O", 0.0269, 0.649, 0.4805], ["O", 0.5501, 0.9892, 0.6273], ["Be", 0.9882, 0.7125, 0.343], ["Be", 0.6483, 0.4548, 0.4111], ["Hf", 0.4929, 0.3011, 0.5117], ["Be", 0.1531, 0.9807, 0.3684], ["Be", 0.6149, 0.4405, 0.7808], ["Hf", 0.8229, 0.9826, 0.531], ["N", 0.9044, 0.2459, 0.7126], ["Be", 0.6902, 0.5936, 0.6926], ["O", 0.4515, 0.7113, 0.7211], ["Hf", 0.0565, 0.0803, 0.2969], ["O", 0.7656, 0.8797, 0.7895], ["O", 0.2105, 0.9663, 0.7985], ["Be", 0.2699, 0.9378, 0.7387], ["Hf", 0.415, 0.39, 0.307], ["O", 0.3336, 0.4405, 0.3785], ["O", 0.6908, 0.3552, 0.7672], ["O", 0.5035, 0.4694, 0.5551], ["N", 0.8081, 0.5574, 0.3758], ["N", 0.3785, 0.7232, 0.3192], ["H", 0.5118, 0.2534, 0.2381], ["H", 0.0587, 0.7351, 0.2475], ["H", 0.6745, 0.6485, 0.2208], ["H", 0.9549, 0.1543, 0.2197], ["H", 0.2251, 0.4961, 0.8156], ["H", 0.2997, 0.2526, 0.9153], ["H", 0.4237, 0.0425, 0.854], ["H", 0.538, 0.2094, 0.8627]]}, "definitions": "The barrier for holes is the channel's valence edge less the insulator's, and that for electrons is the insulator's conduction edge less the channel's. By our own rule, the glass's valence edge passes over one filled level for every 20 anions, which in oxides usually puts it 0.2 to 0.7 eV under the highest, and with nitrogen can put it further. Its conduction edge passes over up to as many empty levels that are spread over fewer than ten atoms.", "run_times": ["r²SCAN and HSE06 on the channel in our DFT code, 2 runs (3 to 12 atoms): 8 to 30 s each on 16 vCPUs (AMD EPYC, Intel Xeon).", "melt, quench and vibrations of the glass with PET-MAD, 6 runs (120 atoms): 2,384 to 2,789 s each on 4 vCPUs (AMD EPYC).", "r²SCAN relaxation of the glass in our DFT code, 6 runs (120 atoms): 161 to 2,088 s each on 16 vCPUs (AMD EPYC, Intel Xeon).", "levels of the glass in our DFT code, once with HSE06 and twice with dielectric-dependent PBE0, 6 runs (120 atoms): 482 to 999 s each on 16 vCPUs (AMD EPYC, Intel Xeon).", "melt and quench of the film with PET-MAD, 16 runs (145 atoms): 2,393 to 2,933 s each on 4 vCPUs (AMD EPYC).", "relaxation of the sheet on the film with PET-MAD and D3, 16 runs (181 atoms): 491 to 1,113 s each on 4 vCPUs (AMD EPYC).", "r²SCAN+rVV10 relaxation of the stack in our DFT code, 16 runs (181 atoms): 78 to 226 s each on 16 vCPUs (AMD EPYC, Intel Xeon)."]}